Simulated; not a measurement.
{"formula": "Fe2CoGa", "space_group": "F-43m", "property": "relaxed structure and ground state", "method": {"name": "r²SCAN+rVV10", "program": "dft", "in_general": "The crystal is relaxed with density functional theory in a plane-wave PAW code, using r²SCAN+rVV10, with spin. That is r²SCAN, a meta-GGA functional, with the nonlocal rVV10 term for dispersion forces. DFT starts from a learned potential's guess (PET-MAD or PET-OMat) where that lies near the starting structure, and from the starting structure too where the guess goes far. A few collinear magnetic orders are tried wherever a moment survives, and the relaxation keeps the starting symmetry unless such an order lowers it. All this is at 0 K, for perfectly ordered crystals, without zero-point energy, spin–orbit coupling or a Hubbard U.", "caveats": ["In our tests, without rVV10, r²SCAN made most magnetic metals' net moments too large, a few by over half. A weak moment can be several times too large, and even a large one may not be real.", "r²SCAN puts the magnetic metals Cr, Fe and Co too low in energy beside many of their compounds, so one that has been made can seem unstable, most of all where that element is among its competing phases. In our tests, the formation energies of CoSb, Co₂P, Zr₂Co, HfCo₂, FeGe, FeSi and Cr₃Si lay about 0.1 to 0.2 eV per atom above measured ones, but those of Pt's alloys with Cr or Fe (CrPt₃, FePt, FePt₃ and Fe₃Pt) lay about as far below."]}, "notes": ["r²SCAN puts the magnetic metals Cr, Fe and Co too low in energy beside many of their compounds, so one that has been made can seem unstable, most of all where that element is among its competing phases. In our tests, the formation energies of CoSb, Co₂P, Zr₂Co, HfCo₂, FeGe, FeSi and Cr₃Si lay about 0.1 to 0.2 eV per atom above measured ones, but those of Pt's alloys with Cr or Fe (CrPt₃, FePt, FePt₃ and Fe₃Pt) lay about as far below.", "In our tests, without rVV10, r²SCAN made most magnetic metals' net moments too large, a few by over half. A weak moment can be several times too large, and even a large one may not be real."], "values": {"volume_Å3_per_atom": 11.62, "density_g_per_cm3": 8.59, "formation_energy_eV_per_atom": -0.132, "cohesive_energy_eV_per_atom": 4.6, "band_gap_eV": 0.0, "magnetic_order": "ferromagnetic", "net_spin_moment_μB_per_formula_unit": 6.37, "largest_atomic_spin_moment_μB": 2.77}, "structure": {"cell": {"a": 5.707}, "sites": [["Fe", "4a", 0, 0, 0], ["Fe", "4c", 0.25, 0.25, 0.25], ["Co", "4b", 0.5, 0.5, 0.5], ["Ga", "4d", 0.75, 0.75, 0.75]], "relaxed_in": "r²SCAN+rVV10", "starting_structure": "a calculated one from the Materials Project", "before_relaxation": {"space_group": "F-43m", "cell": {"a": 5.711}, "sites": [["Fe", "4a", 0, 0, 0], ["Fe", "4c", 0.25, 0.25, 0.25], ["Co", "4b", 0.5, 0.5, 0.5], ["Ga", "4d", 0.75, 0.75, 0.75]]}}, "notes_on_the_results": {"notes": ["Relaxed Fe₂CoGa: space group F-43m, 4 atoms in the primitive cell, 11.62 Å³ per atom, 8.59 g/cm³", "Neighbours: Fe1 has 4 Fe at 2.47 Å, 4 Ga at 2.47 Å and 6 Co at 2.85 Å. Fe2 has 4 Co at 2.47 Å, 4 Fe at 2.47 Å and 6 Ga at 2.85 Å. Co has 10 Fe (4 at 2.47 and 6 at 2.85 Å) and 4 Ga at 2.47 Å. Ga has 10 Fe (4 at 2.47 and 6 at 2.85 Å) and 4 Co at 2.47 Å.", "Formation energy: −0.132 eV per atom, from ferromagnetic bcc Fe (space group Im-3m), ferromagnetic fcc Co (space group Fm-3m, lower in r²SCAN+rVV10 than its usual form) and α-Ga (space group Cmce).", "Magnetism: ferromagnetic, with a net moment of 6.37 μB per formula unit (μ₀M = 1.597 T). The moments within atomic spheres, whose radii are about 0.4 of each atom's shortest bond and so grow with it, are Fe1 2.48, Fe2 2.77, Co 1.53, Ga −0.08 μB.", "This is the lowest state found from 12 collinear starts. On the structure relaxed from parallel spins, rougher runs with fewer k-points give the states these energies in meV per Fe or Co atom, by the share of pairs that are opposed: parallel, 0; 1/4 of Fe1–Fe2 at 2.47 Å and 1/3 of Co–Fe1 at 2.85 Å, +97; 1/4 of Fe1–Fe2 at 2.47 Å and half of Co–Fe1 at 2.85 Å, +108. With each relaxed and with the full k-points, the best other state of short period lies 105 meV per Fe or Co atom higher. An order that turns over less often, as with two layers up and two down, or unevenly, as with one spin in four, lies closer to parallel spins, at +76 meV per Fe or Co atom with the full k-points, but isn't counted as the best other state. The list leaves out further states, from +172 up.", "Band gap (r²SCAN+rVV10): none, so it is a metal. The density of states at the Fermi level, averaged over about 0.1 eV, is 0.69 per eV per atom. Its spin polarisation is 50%, in favour of the minority spin."]}, "run_times": {"this_calculation": ["The learned potential PET-OMat, first guess at the structure, which DFT may not use (4 atoms): 11 s on 4 vCPUs (AMD EPYC).", "r²SCAN+rVV10 single point, 7 runs: from 5 s (4 atoms, 9×9×9 k-mesh, light settings) to 24 s (8 atoms, 432 k-points, spin-polarised, light settings) on 4 vCPUs, summing to 96 s.", "r²SCAN+rVV10 single point, 3 runs (spin-polarised): from 11 s (8 atoms, 864 k-points) to 30 s (16 atoms, 490 k-points) on 16 vCPUs (AMD EPYC), summing to 55 s.", "r²SCAN+rVV10 relaxation (4 atoms, 9×9×9 k-mesh, spin-polarised, 5 steps): 16 s on 4 vCPUs (Intel Xeon).", "r²SCAN+rVV10 relaxation, 5 runs (spin-polarised): from 7 s (4 atoms, 17×17×17 k-mesh, 4 steps) to 52 s (16 atoms, 210 k-points, 7 steps) on 16 vCPUs, summing to 1.9 min.", "r²SCAN+rVV10 single point, 6 runs (spin-polarised, light settings): from 16 s to 2.7 min (both of those: 8 atoms, 432 k-points) on 4 vCPUs, summing to 8.2 min.", "r²SCAN+rVV10 single point with band energies (4 atoms, 17×17×17 k-mesh, bands at 145 k-points, spin-polarised): 27 s on 4 vCPUs (Intel Xeon).", "Together these used 87 vCPU-minutes."]}}